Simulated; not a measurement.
{"formula": "Y3ZrAl8", "space_group": "P3m1", "property": "relaxed structure and formation energy", "method": {"name": "r²SCAN", "program": "dft", "known_error": "On alloys and other crystals with few anions or none in our tests, it missed measured formation enthalpies by 0.05 eV per atom and volumes by 1.5% on average. Its competing phases and elements may have used any of our builds. Put on one zero, their energies agreed within 0.13 meV per atom in nine of ten, but about one magnetic run in fifty ended in another state."}, "notes": ["A learned potential took the relaxation's first steps, and DFT finished it. No distortion of lower symmetry was looked for, except any that an order of spins or orbitals brings, so the crystal may be unstable against one.", "The hull is built from a list of measured and predicted phases of these elements, in the same method. Most of those were relaxed by a learned potential and then loosely by DFT, which in a few left the potential's cell as it was.", "In our tests the cohesive energies of 22 transition metals missed by 0.4 eV per atom on average, and a compound carries its elements' errors in proportion.", "The states at the Fermi level are averaged over about 0.1 eV.", "A label such as Y1 counts that element's sites, in the structure's order.", "The formation energy is relative to hcp Y (ferromagnetic in r²SCAN, unlike the real metal; the moments lower that metal by about 40 meV per Y atom), ω-Zr (lower in r²SCAN than its usual form) and fcc Al."], "caution": "Some of these results are doubtful; see the notes after them.", "values": {"formation_energy_eV_per_atom": -0.557, "energy_above_hull_meV_per_atom": 30, "cohesive_energy_eV_per_atom": 4.46, "band_gap_eV": 0.0, "states_at_fermi_level_per_eV_per_atom": 0.46, "unenhanced_sommerfeld_coefficient_mJ_per_K2_per_mol_of_atoms": 1.09, "density_g_per_cm3": 4.07, "volume_Å3_per_atom": 19.51, "magnetic_order": "none", "dimensions_of_bonding": 3, "is_polar": true, "nearest_neighbours_Å": {"Al–Al": 2.66, "Zr–Al": 3.16, "Y–Al": 3.18}, "neighbours": {"Y1": "12 Al (6 at 3.18 and 6 at 3.20 Å), 1 Y at 3.34 Å and 3 Zr at 3.37 Å", "Y2": "12 Al (3 at 3.21, 6 at 3.22 and 3 at 3.33 Å) and 4 Y (1 at 3.34 and 3 at 3.39 Å)", "Y3": "12 Al (9 at 3.21 and 3 at 3.33 Å), 1 Zr at 3.29 Å and 3 Y at 3.39 Å", "Zr": "12 Al (6 at 3.16, 3 at 3.21 and 3 at 3.23 Å) and 4 Y (1 at 3.29 and 3 at 3.37 Å)", "Al1": "6 Al (3 at 2.82 and 3 at 2.84 Å) and 6 Y at 3.21 Å [icosahedron]", "Al2": "6 Al (3 at 2.73 and 3 at 2.75 Å), 3 Y at 3.20 Å and 3 Zr at 3.21 Å [icosahedron]", "Al3": "6 Al at 2.66 to 2.84 Å, 5 Y (2 at 3.18, 2 at 3.22 and 1 at 3.33 Å) and 1 Zr at 3.23 Å [icosahedron]", "Al4": "6 Al at 2.67 to 2.82 Å, 2 Zr at 3.16 Å and 4 Y (1 at 3.20, 2 at 3.21 and 1 at 3.33 Å) [icosahedron]"}, "lowest_mixture_of_other_formulas": [{"formula": "YAl2", "space_group": "Fd-3m", "share_of_atoms": 0.75, "formation_energy_eV_per_atom": -0.581, "structure_is_from": "the Materials Project"}, {"formula": "ZrAl2", "space_group": "P6_3/mmc", "share_of_atoms": 0.25, "formation_energy_eV_per_atom": -0.607, "structure_is_from": "the Materials Project"}], "energy_above_that_mixture_meV_per_atom": 30}, "structure": {"cell": {"a": 5.453, "c": 9.093}, "sites": [["Y", "1a", 0, 0, 0], ["Y", "1a", 0, 0, 0.3674], ["Y", "1b", "1/3", "2/3", 0.5048], ["Zr", "1b", "1/3", "2/3", 0.867], ["Al", "1c", "2/3", "1/3", 0.4371], ["Al", "1c", "2/3", "1/3", 0.9351], ["Al", "3d", 0.4961, 0.5039, 0.1798], ["Al", "3d", 0.8365, 0.1635, 0.6916]], "relaxed_in": "r²SCAN", "before_relaxation": {"source": "a calculated one from the Alexandria database", "space_group": "P3m1", "cell": {"a": 5.473, "c": 9.105}, "sites": [["Y", "1a", 0, 0, 0], ["Y", "1a", 0, 0, 0.3674], ["Y", "1b", "1/3", "2/3", 0.5054], ["Zr", "1b", "1/3", "2/3", 0.8676], ["Al", "1c", "2/3", "1/3", 0.4372], ["Al", "1c", "2/3", "1/3", 0.9356], ["Al", "3d", 0.4957, 0.5043, 0.1801], ["Al", "3d", 0.837, 0.163, 0.6919]]}}, "notes_on_the_results": {"notes": ["Another structure of this formula, one from Alexandria in space group R3m, lies 13 meV per atom below the crystal. That structure has a formation energy of −0.570 eV per atom and 19.5 Å³ per atom, and is listed with 12 atoms in its primitive cell. On its own mesh of k-points, that structure's gap is zero in r²SCAN.", "No lower state came from starting with parallel or opposed spins."]}, "run_times": {"relaxation_and_ground_state": ["The learned potential PET-MAD, first guess at the structure, which DFT may not use (12 atoms): 15 s on 4 vCPUs (AMD EPYC).", "r²SCAN single point, 7 runs (12 atoms): from 13 s (192 k-points, light settings) to 34 s (196 k-points, spin-polarised, light settings) on 4 vCPUs, summing to 2.8 min.", "r²SCAN single point, 3 runs (24 atoms, spin-polarised, light settings): from 20 s (98 k-points) to 56 s (96 k-points) on 16 vCPUs (Intel Xeon), summing to 1.8 min.", "r²SCAN relaxation, 2 runs (12 atoms, 5 steps): 10 s (196 k-points) and 11 s (450 k-points) on 16 vCPUs (AMD EPYC).", "r²SCAN single point with band energies (12 atoms, 243 k-points, bands at 139 k-points): 10 s on 16 vCPUs (Intel Xeon).", "Together these used 49 vCPU-minutes."]}}